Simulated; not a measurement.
{"formula": "MnPtSbO6", "space_group": "Pc", "property": "band gap", "method": {"name": "HSE06, without phonons or spin–orbit coupling", "program": "dft", "known_error": "In our tests on 44 magnetic insulators of 3d metals, HSE06 missed the measured gap, mostly an edge of absorption, by 0.7 eV on average, and was usually too wide."}, "notes": ["The least direct gap is taken within one spin.", "HSE06's band edges were sought on its k-mesh, at points where the ground state's bands lie at or near their edges, and where its own levels pointed to a narrower gap. So a place that symmetry doesn't fix is usually taken from those bands, and is only rough.", "HSE06 can hold up moments and open a false gap in a compound that is really a metal, as many with one d electron or a mixed valence are.", "HSE06 with spin–orbit coupling isn't set up here for magnets.", "Spin–orbit coupling, which is left out, may change this gap.", "Coordinates of k are in the reciprocal axes of the conventional cell.", "The remaining notes are on the crystal's structure and ground state.", "r²SCAN+U can choose the wrong magnetic order, or give one to a crystal that really has none."], "structure": {"cell": {"a": 4.599, "b": 4.603, "c": 10.301, "beta": 114.88}, "sites": [["Mn", "2a", 0, 0.2488, 0], ["Pt", "2a", 0.3324, 0.2391, 0.3342], ["Sb", "2a", 0.665, 0.2629, 0.6681], ["O", "2a", 0.0229, 0.0729, 0.8351], ["O", "2a", 0.3105, 0.4483, 0.5018], ["O", "2a", 0.3619, 0.0401, 0.1679], ["O", "2a", 0.6364, 0.4602, 0.8319], ["O", "2a", 0.6959, 0.0611, 0.5022], ["O", "2a", 0.9728, 0.4272, 0.1634]], "relaxed_in": "r²SCAN+U (U = 1.7 eV on Mn)", "starting_structure": "a guess, made by putting other elements into another crystal's structure, and relaxing or resizing it with learned potentials"}, "values": {"band_gap_eV": 1.83, "gap_type": "indirect", "valence_top_at": "zone-boundary point k = (0, 0.5, 0)", "conduction_bottom_at": "near k = (0.29, 0.5, −0.32)", "least_direct_gap_eV": 1.96, "least_direct_gap_at": "near k = (0.22, 0.46, −0.22)", "band_gap_with_spin_orbit_eV": null, "sizes_of_the_largest_moments_within_atomic_spheres_μB": {"Mn": 3.34}}, "ground_state": {"method": "r²SCAN+U", "program": "dft", "energy_above_hull_meV_per_atom": 16, "band_gap_eV": 0.5, "band_gap_with_spin_orbit_eV": 0.52, "magnetic_order": "ferromagnetic"}, "notes_on_the_results": {"notes": ["Both edges belong to the majority spin."]}, "run_times": {"this_property": ["HSE06 single point with band energies (18 atoms, 50 k-points, bands at 10 k-points, spin-polarised): 1.9 min on 16 vCPUs (AMD EPYC)."]}}